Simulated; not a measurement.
{"conductor": "RuAl (CsCl type)", "grain_boundary": "asymmetric 52.2° boundary (3 -4 0)/(2 -11 10) (Σ75)", "guest": "O", "series": ["One O atom in each repeat of the asymmetric 52.2° boundary (3 -4 0)/(2 -11 10) (Σ75) of RuAl (CsCl type)"], "method_of_the_energies": "Plane-wave PAW DFT in our DFT code, at 0 K, without vibrations or spin–orbit coupling. The periodic cell has 312 atoms, and two boundaries about 16 Å apart, which an inversion makes alike. r²SCAN relaxed its atoms (to 0.015 eV/Å, on a coarser mesh, and without the program's test for saddles) and its third vector. The energies are single points on a mesh of 16 k-points in the whole zone, in a single layer along the normal, with a Gaussian smearing of 0.15 eV extrapolated to none, and with the search for lower electronic states on. Those in PBEsol and RPBE are on r²SCAN's structures, scaled evenly to each method's own bulk volume. The plane waves fade out smoothly around 540 eV in r²SCAN, 510 eV in PBEsol and 510 eV in RPBE. The segregation energy is the cost of moving the guest to the boundary from the perfect crystal, so a negative one favours the boundary. In the perfect crystal the guest is taken as an added atom, and has the lowest of 1 form that r²SCAN relaxed, in holes that a learned potential proposed. That cell is fixed, and has 144 sites and 70 k-points. Any of the host's formula units that are gained or lost count at the bulk's energy. The clean boundary has the same cutoffs and k-points.", "method_of_the_resistance": "Landauer transmission at zero bias between two semi-infinite perfect crystals, from plane-wave PAW DFT in our DFT code, in r²SCAN, PBEsol and LAK (the meta-GGA of Lebeda, Aschebrock and Kümmel), all on one structure. The junction's potential comes from a slab of 459 atoms, with about 15 Å or more of each crystal, k-points that span 38 Å or more, a Gaussian smearing of 0.1 eV and no search for lower electronic states. Each crystal's potential comes from a bulk run of its own. The plane waves fade out smoothly around 540 eV in r²SCAN, 510 eV in PBEsol and 570 eV in LAK. The conductance per area, G, is averaged over the electrons' energies at 300 K, with the atoms at rest, and is summed over 50 inequivalent k-points in r²SCAN, on a fixed mesh of 12×8. With G₁ and G₂ the perfect crystals' ballistic conductances, the specific resistance is 1/G − (1/G₁ + 1/G₂)/2, a formula that takes the arriving electrons' directions to be randomised. 1 fΩ m² is 10⁻¹⁵ Ω m². The junction is one boundary of the periodic cell, cut midway to the next on each side, and not relaxed again. The program's second, refined self-consistent run was left out.", "structure_found_by": "The clean boundary is the lowest that r²SCAN relaxed after a search on learned potentials. The learned potential PET-MAD relaxed one O atom in each of 222 of the boundary's holes, which gave 127 unlike sites that lie within 4 Å of its plane and beside a disturbed atom. This series takes that potential's three lowest, and others spread evenly over its ranks. This one was number 16 from the lowest, and r²SCAN relaxed it, with no annealing. The guests repeat with the cell.", "tests": "For three lone O and C atoms at such boundaries in Ru and Cu, finer meshes at the boundary changed the segregation energy by at most 0.025 eV (2.5%). A finer sum over k-points, with 15 Å of each crystal in place of 11, changed the added resistance by at most 3% of itself. Thicker grains weren't tested with a guest. Without one, grains about 1.7 times as thick changed the resistance by 7% in MoSi2, by 4% in Cu and by under 2% in seven other conductors. On 15 ordered grain boundaries in 11 conductors, 25 Å of each crystal in the slab changed the resistance by at most 0.5%. As a second code, SIESTA with TBtrans repeated 21 of our smaller general boundaries and faults in PBEsol, on the same structures and by the same formula. Of those, 9 had guests, and all were drawn at random. Our DFT code's whole resistance differed from SIESTA's by a median 0.9%, and by at most 19%.", "lab_check": "We found no usable measurement of what a known amount of an impurity adds to a boundary's resistance. On elemental metals' clean boundaries this method missed its lab check, as in earlier studies, since real polycrystals resisted up to several times as much. These energies haven't been compared with measurements.", "geometry": {"chosen": "At random, from the boundaries with unlike planes on the two sides that fit a small periodic cell, are turned by over 15° and lie over 10° from a symmetric one, leaving out those near Σ3 to Σ11. It stands for a general boundary, but isn't a draw from a real film's.", "lower grain": {"plane": "(3 -4 0)", "along_x": "[0 0 -1]"}, "upper grain": {"plane": "(2 -11 10)", "along_x": "[-1 -2 -2]"}, "disorientation_deg": 52.2, "that_smallest_equivalent_rotation's_axis_from_the_boundary's_normal_deg": 90, "sigma": 75, "largest_strain_of_either_grain_in_the_plane_percent": 0.0, "r²SCAN_lattice_constants_A": [2.983, 2.983, 2.983]}, "guests_per_nm2": 0.75, "segregation_energy_eV": {"r²SCAN": -1.01, "PBEsol": -0.97, "RPBE": -1.05}, "resistance": {"r²SCAN": {"specific_resistance_fOhm_m2": 1.39, "conductance_per_fOhm_m2": 0.4713, "perfect_crystal's_ballistic_conductance_per_fOhm_m2": {"lower grain": 1.36, "upper grain": 1.36}, "percent_of_channels_reflected": {"lower grain": 65.3, "upper grain": 65.4}, "percent_that_must_reflect_for_want_of_a_channel_at_the_same_wavevector_of_this_cell": {"lower grain": 4.0, "upper grain": 4.0}, "change_in_the_resistance_on_every_other_k_point_percent": -0.7}, "PBEsol": {"specific_resistance_fOhm_m2": 1.32, "conductance_per_fOhm_m2": 0.4875, "perfect_crystal's_ballistic_conductance_per_fOhm_m2": {"lower grain": 1.36, "upper grain": 1.37}, "percent_of_channels_reflected": {"lower grain": 64.2, "upper grain": 64.3}, "percent_that_must_reflect_for_want_of_a_channel_at_the_same_wavevector_of_this_cell": {"lower grain": 4.0, "upper grain": 4.0}, "change_in_the_resistance_on_every_other_k_point_percent": -0.6}, "LAK": {"specific_resistance_fOhm_m2": 1.46, "conductance_per_fOhm_m2": 0.4542, "perfect_crystal's_ballistic_conductance_per_fOhm_m2": {"lower grain": 1.35, "upper grain": 1.36}, "percent_of_channels_reflected": {"lower grain": 66.4, "upper grain": 66.6}, "percent_that_must_reflect_for_want_of_a_channel_at_the_same_wavevector_of_this_cell": {"lower grain": 4.0, "upper grain": 4.0}, "change_in_the_resistance_on_every_other_k_point_percent": 0.2}}, "its_range_across_methods_as_percent_of_their_mean": 10.5, "resistivity_that_one_such_boundary_across_a_line_every_10_nm_would_add_uOhm_cm": {"r²SCAN": 13.9, "PBEsol": 13.2, "LAK": 14.6}, "the_clean_boundary": {"r²SCAN_energy_J_m2": 1.7, "specific_resistance_fOhm_m2": {"r²SCAN": 1.34, "PBEsol": 1.28, "LAK": 1.41}}, "added_resistance": {"fOhm_m2": {"r²SCAN": 0.046, "PBEsol": 0.039, "LAK": 0.051}, "as_percent_of_the_clean": {"r²SCAN": 3.5, "PBEsol": 3.1, "LAK": 3.6}, "agreement": "Every method has the resistance rise.", "fOhm_m2_on_every_other_k_point": {"r²SCAN": 0.046, "PBEsol": 0.038, "LAK": 0.054}}, "the_boundary": {"about": "In r²SCAN, against the perfect crystal with as many atoms. An atom is disturbed if its dozen or so nearest neighbours lie, as a root mean square, over 0.26 Å from their places on either side, where one of the wrong element counts as missing. Those counts, the distances and the holes are of the host's atoms alone. A guest's neighbours reach to 1.25 times its shortest bond to another element, allowing for the atoms' sizes.", "guests": [{"height_over_the_boundary's_plane_A": -0.8, "neighbours_A": [["Al", 1.81], ["Al", 1.82], ["Ru", 2.12], ["Ru", 2.26], ["Ru", 2.43]], "Voronoi_volume_A3": 11.3, "Bader_charge_e": -1.47}], "the_guest_in_the_bulk": {"sort": "an added atom", "neighbours_A": [["Al", 1.81], ["Al", 1.81], ["Ru", 2.16], ["Ru", 2.16], ["Ru", 2.16], ["Ru", 2.16]], "Voronoi_volume_A3": 8.4, "Bader_charge_e": -1.46}, "farthest_that_a_host_atom_moved_A": 0.4, "with_the_guests": {"repeat's_area_A2": 133.5, "excess_volume_A3_per_A2": 0.42, "disturbed_atoms_per_nm2": 36.0, "thickness_of_their_layer_A": 5.3, "change_in_pairs_within_2.78_A_per_nm2": {"Al–Al": 3.7, "Al–Ru": -32.2, "Ru–Ru": 9.7}, "shortest_distances_A": {"Al–Al": {"here": 2.51, "in_the_bulk": 2.98}, "Al–Ru": {"here": 2.4, "in_the_bulk": 2.58}, "Ru–Ru": {"here": 2.35, "in_the_bulk": 2.98}}, "roomiest_hole's_distance_to_its_atoms_A": {"here": 2.22, "in_the_bulk": 1.67}}, "clean": {"repeat's_area_A2": 133.5, "excess_volume_A3_per_A2": 0.36, "disturbed_atoms_per_nm2": 35.2, "thickness_of_their_layer_A": 5.2, "change_in_pairs_within_2.78_A_per_nm2": {"Al–Al": 6.7, "Al–Ru": -33.0, "Ru–Ru": 10.5}, "shortest_distances_A": {"Al–Al": {"here": 2.46, "in_the_bulk": 2.98}, "Al–Ru": {"here": 2.38, "in_the_bulk": 2.58}, "Ru–Ru": {"here": 2.37, "in_the_bulk": 2.98}}, "roomiest_hole's_distance_to_its_atoms_A": {"here": 2.21, "in_the_bulk": 1.67}}}, "structure": {"repeat_in_the_plane_A": [[8.9491, 0.0, 0.0], [-2.983, 14.9152, 0.0]], "lower_crystal": {"fills_the_heights_below_A": -0.149, "vectors_A": [[-2.983, 0.0, 0.0], [0.0, -14.9152, 0.0], [0.0, -4.1763, 0.5966]], "atoms_A": [["Ru", 4.475, 7.458, 0.0], ["Al", 2.983, 9.546, -0.298]]}, "atoms_between_A": [["Ru", 4.478, 7.454, -0.004], ["Ru", -1.492, 7.458, 0.0], ["Ru", 1.488, 7.462, 0.004], ["Al", 2.979, 5.362, 0.242], ["Al", 5.974, 5.361, 0.25], ["Al", -0.002, 5.365, 0.255], ["Ru", 1.485, 3.278, 0.581], ["Ru", 4.472, 3.282, 0.584], ["Ru", 7.463, 3.281, 0.584], ["Al", -0.015, 1.189, 0.895], ["Al", 2.978, 1.197, 0.905], ["Al", 5.972, 1.196, 0.91], ["Ru", 1.487, 14.017, 1.183], ["Ru", 4.467, 14.016, 1.191], ["Ru", -1.492, 14.019, 1.192], ["Al", -0.009, 11.926, 1.484], ["Al", 2.993, 11.929, 1.505], ["Al", 5.961, 11.935, 1.515], ["Ru", 1.496, 9.845, 1.838], ["Ru", -1.495, 9.844, 1.839], ["Ru", 4.488, 9.847, 1.844], ["Al", 3.009, 7.757, 2.088], ["Al", 5.97, 7.753, 2.095], ["Al", -0.001, 7.758, 2.097], ["Ru", 1.505, 5.664, 2.327], ["Ru", 4.48, 5.65, 2.329], ["Ru", 7.46, 5.66, 2.344], ["Al", 2.969, 3.568, 2.669], ["Al", 5.978, 3.569, 2.675], ["Al", -0.009, 3.579, 2.676], ["Ru", 1.454, 1.486, 2.982], ["Ru", 4.473, 1.495, 2.986], ["Ru", 7.45, 1.485, 3.021], ["Al", 5.938, 14.305, 3.267], ["Al", -0.005, 14.325, 3.272], ["Al", 2.964, 14.314, 3.278], ["Ru", 1.469, 12.22, 3.561], ["Ru", -1.48, 12.231, 3.587], ["Ru", 4.469, 12.23, 3.611], ["Al", -0.01, 10.152, 3.96], ["Al", 3.017, 10.162, 3.961], ["Al", 5.982, 10.165, 3.984], ["Ru", 1.531, 8.082, 4.158], ["Ru", -1.485, 8.067, 4.185], ["Ru", 4.502, 8.072, 4.202], ["Al", 0.037, 5.965, 4.366], ["Al", 3.02, 5.961, 4.381], ["Al", 5.957, 5.95, 4.385], ["Ru", 4.468, 3.86, 4.746], ["Ru", 1.476, 3.882, 4.761], ["Ru", 7.463, 3.881, 4.788], ["Al", 2.921, 1.808, 5.024], ["Al", 5.955, 1.808, 5.116], ["Al", -0.029, 1.825, 5.15], ["Ru", -1.549, 14.636, 5.331], ["Ru", 1.462, 14.656, 5.369], ["Ru", 4.439, 14.611, 5.391], ["Al", 2.855, 12.546, 5.594], ["Al", 6.044, 12.523, 5.631], ["Al", 0.011, 12.532, 5.664], ["Ru", 1.519, 10.461, 6.049], ["Ru", -1.463, 10.462, 6.133], ["Ru", 4.51, 10.505, 6.152], ["Al", 0.063, 8.38, 6.209], ["Al", 3.049, 8.403, 6.3], ["Al", 6.02, 8.392, 6.325], ["Ru", 7.51, 6.232, 6.413], ["Ru", 1.549, 6.276, 6.443], ["Ru", 4.546, 6.254, 6.516], ["Al", 2.988, 4.286, 6.721], ["Al", 5.923, 4.143, 6.787], ["Al", 0.028, 4.148, 6.884], ["Ru", 4.343, 2.05, 7.199], ["Al", -0.133, 14.895, 7.259], ["Ru", 1.48, 2.124, 7.293], ["Al", 8.88, 0.061, 7.338], ["Al", 5.908, 0.113, 7.389], ["Ru", 7.381, 2.207, 7.426], ["Ru", 4.389, 12.768, 7.594], ["Ru", -1.512, 12.883, 7.831], ["Ru", 1.455, 12.879, 7.914], ["Al", 0.111, 10.748, 8.174], ["Al", 2.968, 10.695, 8.219], ["O", 3.084, 3.372, 8.28], ["Al", 0.097, 6.494, 8.339], ["Al", 6.062, 10.702, 8.382], ["Al", 6.129, 6.486, 8.393], ["Ru", 1.546, 8.617, 8.401], ["Al", 3.069, 6.585, 8.42], ["Ru", -1.294, 8.583, 8.428], ["Ru", 4.614, 8.613, 8.548], ["Ru", 1.136, 0.433, 9.523], ["Ru", 5.662, 13.267, 9.558], ["Ru", 3.219, 13.912, 9.562], ["Ru", 5.24, 1.854, 9.592], ["Ru", 0.073, 3.308, 9.626], ["Al", 0.692, 14.73, 9.635], ["Al", 7.623, 1.165, 9.756], ["Al", 2.571, 2.598, 9.851], ["Ru", 4.116, 4.79, 9.967], ["Al", 6.601, 3.949, 9.978], ["Ru", -1.174, 6.18, 10.363], ["Al", 1.457, 5.406, 10.388], ["Ru", 2.84, 7.603, 10.604], ["Ru", 1.914, 10.374, 10.636], ["Al", 0.342, 8.258, 10.646], ["Ru", 6.776, 9.062, 10.694], ["Al", 5.283, 6.968, 10.701], ["Al", 4.339, 9.632, 10.908], ["Al", -0.489, 11.005, 11.11], ["Ru", 6.014, 11.617, 11.196], ["Ru", 1.132, 12.976, 11.281], ["Al", 3.562, 12.323, 11.39], ["Al", -1.326, 13.752, 11.474], ["Ru", 5.092, 14.498, 11.674], ["Ru", 3.078, 0.964, 11.716], ["Al", 5.555, 0.281, 11.723], ["Al", 0.583, 1.718, 11.778], ["Al", 4.56, 3.04, 11.92], ["Ru", 7.045, 2.35, 11.941], ["Ru", 2.065, 3.737, 12.065], ["Al", -0.443, 4.421, 12.182], ["Ru", 5.983, 5.123, 12.308], ["Al", 3.49, 5.812, 12.398], ["Ru", 0.963, 6.561, 12.544], ["Al", 7.392, 7.279, 12.657], ["Al", 2.412, 8.691, 12.836], ["Ru", 4.896, 7.965, 12.861], ["Ru", -0.047, 9.323, 12.922], ["Ru", 3.985, 10.697, 13.174], ["Al", 6.461, 9.986, 13.186], ["Al", 1.494, 11.381, 13.249], ["Ru", -0.985, 12.104, 13.35], ["Al", 5.489, 12.777, 13.542], ["Ru", 3.017, 13.494, 13.569], ["Al", 0.55, 14.174, 13.599], ["Ru", -1.952, 14.895, 13.715], ["Al", 7.47, 0.699, 13.918], ["Ru", 5.002, 1.389, 13.928], ["Al", 2.521, 2.059, 13.995], ["Ru", 0.049, 2.759, 14.1], ["Al", 6.506, 3.456, 14.227], ["Ru", 4.012, 4.132, 14.272], ["Al", 1.52, 4.84, 14.384], ["Ru", -0.977, 5.547, 14.499], ["Al", 5.482, 6.206, 14.636], ["Ru", 2.98, 6.944, 14.707], ["Al", 0.488, 7.656, 14.838], ["Ru", 6.954, 8.305, 14.981], ["Al", 4.459, 9.042, 15.136], ["Ru", 1.977, 9.721, 15.14], ["Al", -0.503, 10.407, 15.265], ["Ru", 5.966, 11.109, 15.398], ["Al", 3.478, 11.8, 15.462], ["Ru", 0.993, 12.49, 15.516], ["Al", -1.487, 13.199, 15.643], ["Ru", 4.979, 13.898, 15.774], ["Al", 2.497, 14.589, 15.832]], "upper_crystal": {"fills_the_heights_above_A": 15.882, "vectors_A": [[-8.9491, 0.0, 0.0], [2.983, -14.9152, 0.0], [3.9774, 1.3921, 0.1989]], "atoms_A": [["Ru", 7.966, -1.022, 15.733], ["Al", 5.48, -0.326, 15.832]]}}, "run_times": ["relaxations of the guest in the boundary's holes, on the learned potential PET-MAD (312 atoms): 1,432 s on 32 vCPUs (AMD EPYC).", "r²SCAN relaxation of the boundary with its guest, in our DFT code (312 atoms): 20 s on one H100.", "r²SCAN single points of the grains' perfect crystals, in our DFT code, 2 runs (2 atoms): 7 to 11 s each on one H200.", "r²SCAN relaxation of the clean boundary, in our DFT code (310 atoms): 16 s on one H200.", "relaxations of the guest in the perfect crystal's holes, on the learned potential PET-MAD (145 atoms): 108 s on 32 vCPUs (AMD EPYC).", "r²SCAN relaxation of the guest in the perfect crystal, in our DFT code (145 atoms): 10 s on one H200.", "r²SCAN single point of the perfect supercell, in our DFT code, 2 runs (144 atoms): 10 to 57 s each on one H200.", "r²SCAN single point of the guest in the perfect crystal, in our DFT code (145 atoms): 59 s on one H200.", "PBEsol relaxation of the bulk, in our DFT code (2 atoms): 6 s on 16 vCPUs (AMD EPYC).", "PBEsol single point of the guest in the perfect crystal, in our DFT code (145 atoms): 39 s on one H200.", "PBEsol single point of the perfect supercell, in our DFT code (144 atoms): 30 s on one H200.", "RPBE relaxation of the bulk, in our DFT code (2 atoms): 6 s on 16 vCPUs (AMD EPYC).", "RPBE single point of the guest in the perfect crystal, in our DFT code (145 atoms): 38 s on one H200.", "RPBE single point of the perfect supercell, in our DFT code (144 atoms): 30 s on one H200.", "r²SCAN single point of the bicrystal with its guests, in our DFT code (312 atoms): 154 s on one H100.", "PBEsol single point of the bicrystal with its guests, in our DFT code (312 atoms): 68 s on one H100.", "PBEsol single points of the grains' perfect crystals, in our DFT code (2 atoms): 10 s on one H200.", "RPBE single point of the bicrystal with its guests, in our DFT code (312 atoms): 109 s on one H100.", "RPBE single points of the grains' perfect crystals, in our DFT code (2 atoms): 10 s on one H200.", "r²SCAN single point of the bicrystal, in our DFT code (310 atoms): 264 s on one H100.", "PBEsol single point of the bicrystal, in our DFT code (310 atoms): 63 s on one H200.", "RPBE single point of the bicrystal, in our DFT code (310 atoms): 69 s on one H200.", "r²SCAN transmission in our DFT code (459 atoms): 814 s on one H100.", "PBEsol transmission in our DFT code (459 atoms): 701 s on one H100.", "LAK transmission in our DFT code (459 atoms): 883 s on one H100.", "r²SCAN transmission in our DFT code (458 atoms): 410 s on one H200.", "PBEsol transmission in our DFT code (458 atoms): 364 s on one H200.", "LAK transmission in our DFT code (458 atoms): 441 s on one H200.", "r²SCAN relaxation of the boundary with its guests taken out again, in our DFT code (310 atoms): 23 s on one H100."]}